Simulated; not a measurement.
{"formula": "VAuGa", "space_group": "C2/m", "property": "relaxed structure and formation energy", "method": {"name": "r²SCAN", "program": "our DFT code", "known_error": "On magnetic metals in our tests, it missed measured formation enthalpies by 0.08 eV per atom and volumes by 2% on average. Its competing phases and elements may have used any of our builds. Put on one zero, their energies agreed within 0.13 meV per atom in nine of ten, but about one magnetic run in fifty ended in another state."}, "notes": ["A learned potential took the relaxation's first steps, and DFT finished it. No distortion of lower symmetry was looked for, except any that an order of spins or orbitals brings, so the crystal may be unstable against one.", "The values with spin–orbit coupling rest on a further run, with no atom moved and the spins started along c. All the others leave it out. In our tests on six compounds, our DFT code and VASP differed by 0.01 eV per atom on average in the coupling's effect on the formation energy.", "The hull is built from a list of measured and predicted phases of these elements, in the same method. Most of those were relaxed by a learned potential and then loosely by DFT, which in a few left the potential's cell as it was.", "In our tests the cohesive energies of 22 transition metals missed by 0.4 eV per atom on average, and a compound carries its elements' errors in proportion.", "The states at the Fermi level are averaged over about 0.1 eV.", "A label such as V1 counts that element's sites, in the structure's order.", "The formation energy is relative to bcc V, fcc Au and α-Ga.", "Our list of phases has no other structure of this formula, so none was compared.", "r²SCAN can give a metal moments that are too large, or that the real one lacks, and can choose the wrong order.", "r²SCAN's large moments on V made several metals' volumes over 5% too large in our tests."], "values": {"formation_energy_eV_per_atom": -0.253, "energy_above_hull_meV_per_atom": 0, "cohesive_energy_eV_per_atom": 3.9, "band_gap_eV": 0.0, "states_at_fermi_level_per_eV_per_atom": 0.32, "unenhanced_sommerfeld_coefficient_mJ_per_K2_per_mol_of_atoms": 0.75, "density_g_per_cm3": 11.21, "volume_Å3_per_atom": 15.68, "magnetic_order": "antiferromagnetic", "kind_of_order_is_decided_in_this_method": true, "net_moment_μB_per_formula_unit": 0.0, "formation_energy_with_spin_orbit_eV_per_atom": -0.273, "band_gap_with_spin_orbit_eV": 0.0, "states_at_fermi_level_with_spin_orbit_per_eV_per_atom": 0.32, "dimensions_of_bonding": 3, "is_polar": false, "nearest_neighbours_Å": {"Au–Ga": 2.63, "V–Ga": 2.68, "V–V": 2.71}, "neighbours": {"V1": "4 Ga at 2.68 Å, 4 V at 2.71 Å and 4 Au (2 at 2.87 and 2 at 2.97 Å) [cuboctahedron]", "V2": "4 V at 2.71 Å, 4 Au at 2.78 Å and 4 Ga (2 at 2.80 and 2 at 2.86 Å) [cuboctahedron]", "Au": "5 Ga (1 at 2.63, 2 at 2.69 and 2 at 2.75 Å), 4 V (2 at 2.78, 1 at 2.87 and 1 at 2.97 Å) and 2 Au at 2.98 Å", "Ga": "5 Au (1 at 2.63, 2 at 2.69 and 2 at 2.75 Å), 4 V (2 at 2.68, 1 at 2.80 and 1 at 2.86 Å) and 2 Ga at 3.15 Å"}, "lowest_mixture_of_other_formulas": [{"formula": "VGa", "space_group": "P4/mmm", "share_of_atoms": 0.444, "formation_energy_eV_per_atom": -0.301, "structure_is_by_analogy": true}, {"formula": "VAu2", "space_group": "Immm", "share_of_atoms": 0.333, "formation_energy_eV_per_atom": -0.168, "structure_is_from": "the Materials Project"}, {"formula": "AuGa", "space_group": "Pnma", "share_of_atoms": 0.222, "formation_energy_eV_per_atom": -0.219, "structure_is_from": "the Materials Project"}], "energy_above_that_mixture_meV_per_atom": -15}, "structure": {"cell": {"a": 12.911, "b": 3.625, "c": 4.043, "beta": 96.11}, "sites": [["V", "2a", 0, 0, 0], ["V", "2d", 0, 0.5, 0.5], ["Au", "4i", 0.164, 0, 0.5743], ["Ga", "4i", 0.3459, 0, 0.9383]], "relaxed_in": "r²SCAN", "before_relaxation": {"source": "a calculated one from the Alexandria database", "space_group": "C2/m", "cell": {"a": 13.125, "b": 3.606, "c": 4.031, "beta": 95.61}, "sites": [["V", "2a", 0, 0, 0], ["V", "2d", 0, 0.5, 0.5], ["Au", "4i", 0.1645, 0, 0.5722], ["Ga", "4i", 0.3484, 0, 0.9407]]}}, "run_times": {"relaxation_and_ground_state": ["The learned potential PET-OMat, first guess at the structure, which DFT may not use (6 atoms): 9 s on 4 vCPUs (Intel Xeon).", "Our DFT code, r²SCAN single point, 3 runs (6 atoms, spin-polarised): from 44 s (100 k-points) to 86 s (540 k-points, light settings) on 4 vCPUs (Intel Xeon), summing to 3.6 min.", "Our DFT code, r²SCAN single point, 2 runs (6 atoms, 576 k-points, spin-polarised, light settings): 31 to 34 s each on 16 vCPUs (Intel Xeon).", "Our DFT code, r²SCAN relaxation (6 atoms, 400 k-points, spin-polarised, 9 steps): 2.0 min on 16 vCPUs (AMD EPYC).", "Our DFT code, r²SCAN single point, 4 runs (6 atoms): from 20 s (540 k-points, spin-polarised, light settings) to 25 s (540 k-points, light settings) on 4 vCPUs (Intel Xeon), summing to 93 s.", "Our DFT code, r²SCAN single point, 18 runs (spin-polarised): from 7 s (12 atoms, 288 k-points, light settings) to 73 s (24 atoms, 144 k-points, light settings) on 16 vCPUs, summing to 9.2 min.", "Our DFT code, r²SCAN relaxation, 7 runs (spin-polarised): from 19 s (6 atoms, 972 k-points, 5 steps) to 89 s (12 atoms, 225 k-points, 9 steps) on 16 vCPUs, summing to 5.3 min.", "Our DFT code, r²SCAN single point with band energies (12 atoms, 486 k-points, bands at 348 k-points, spin-polarised): 32 s on 16 vCPUs (AMD EPYC).", "Our DFT code, r²SCAN single point with density of states (12 atoms, 96 k-points, 768-point k-mesh for the density of states, spin-polarised): 14 s on 16 vCPUs (AMD EPYC).", "Our DFT code, r²SCAN+SOC single point with density of states (12 atoms, 96 k-points, 768-point k-mesh for the density of states): 95 s on 16 vCPUs (Intel Xeon).", "Together these used 5.7 vCPU-hours."]}}